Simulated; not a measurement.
{"formula": "La2CuO4", "space_group": "I4/mmm", "property": "barrier to an ion's migration", "of": {"ion": "Cu", "charge": 2, "mechanism": "vacancy", "path": "the easiest"}, "method": {"name": "r²SCAN in a supercell, on paths from nudged elastic bands in the learned potential PET-OMat", "program": "The DFT code, with UPET 0.3.1 and ASE 3.30 for the paths", "known_error": "For doubly charged ions in magnets we have compared only two barriers with measurements, and r²SCAN+U was within the measured range for Co in CoO, and 0.4 eV above it for Ni in NiO, where half of that came from a saddle that ended in a higher electronic state."}, "notes": ["Those differ slightly, which adds to the error of any difference between the runs, and can by itself fail a check.", "For such a defect a potential can be much farther from DFT than for a simple ion in a salt.", "The remaining notes are on the crystal's structure and ground state.", "r²SCAN can choose the wrong magnetic order, or give one to a crystal that really has none."], "caution": "Some of these results are doubtful; see the notes after them.", "values": {"barrier_eV": null}, "structure": {"cell": {"a": 3.993, "c": 12.612}, "sites": [["La", "4e", 0, 0, 0.3517], ["Cu", "2a", 0, 0, 0], ["O", "4c", 0, 0.5, 0], ["O", "4d", 0, 0.5, 0.25]], "relaxed_in": "r²SCAN", "starting_structure": "a calculated one from the Materials Project"}, "ground_state": {"method": "r²SCAN", "program": "dft", "energy_above_hull_meV_per_atom": 0, "magnetic_order": "antiferromagnetic"}, "notes_on_the_results": {"notes": ["No barrier is given, since with the charge of Cu as a simple ion, the vacancy's supercell has no gap left, so either that isn't its charge, a level of the vacancy's own is partly filled, or the supercell is too small.", "The search ran in the learned potential PET-OMat, in a supercell of 112 atoms that repeats every 11.3 Å, with the crystal's lattice held. The vacancy is made by removing Cu²⁺, against a uniform background charge. The crystal's gap is too narrow to tell whether the vacancy keeps that charge, or passes some of it to the bands.", "Energies are counted from the vacancy's lowest form, and the potential's values, with the same correction for the cell's size, are in brackets. Those come from structures that the potential relaxed and DFT didn't. The hop calculated in r²SCAN is one of 3.99 Å along a, with its saddle at 3.35 eV (3.10).", "The potential's own energies, on structures that it relaxed and DFT didn't, give 3.10 eV. Taken as they stand, DFT's give a path in the ab plane at 3.35 eV, which includes −0.13 eV for the cell's size, from structures that the potential relaxed and DFT didn't. That figure fails a check, so it may be far off, and doesn't count as a value.", "In the supercell the potential has 3.23 eV for the saddle that limits its own easiest path, and on the same structures, with no atom moved, a second potential, MACE-MPA-0, has 3.20 eV.", "The remaining notes are on the crystal's structure and ground state.", "Without a U, the gap in r²SCAN of a compound with moments on an open d shell can be several times too narrow."]}, "run_times": {"this_property": ["The learned potential PET-OMat, relaxations and nudged elastic bands for a vacancy's hops (111 atoms, at least 2 paths, minima and saddles relaxed again with 223 atoms): 2.1 min on 16 vCPUs (AMD EPYC).", "The learned potential PET-OMat, finite-difference Hessian to precondition DFT's steps, 2 runs (111 atoms): 90 to 98 s each on 4 vCPUs (AMD EPYC).", "r²SCAN single point, 3 runs (111 atoms, 4 k-points, spin-polarised, charged cell): 71 to 78 s each on 16 vCPUs (AMD EPYC), summing to 3.7 min.", "r²SCAN single point, 2 runs (111 atoms, 4 k-points, spin-polarised, charged cell): 6.4 to 9.2 min each on 16 vCPUs.", "Together these used 5.9 vCPU-hours."]}}